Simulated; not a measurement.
{"formula": "SrFe2F6", "space_group": "C2/m", "property": "orbital make-up of the electronic states", "method": {"name": "r²SCAN+U (U = 2.5 eV on Fe), with Löwdin's projections of the states", "program": "our DFT code", "known_error": "In our tests on eleven compounds of Cr to Ni, VASP's U, which acts on other orbitals than our DFT code's, gave the d states 1 to 9 points more of the valence edge, in one made the lowest empty state another band's, and moved the d states' centre up by up to 0.4 eV and the anion's p down by up to 0.6 in the five where those were compared, while another choice of orbitals often changes a share by 10 to 60% of itself."}, "notes": ["Our DFT code projects the states on free atoms' orbitals, made orthogonal by Löwdin's method, and our own script averages over energy, so counts and shares are approximate.", "A shell's centre is the mean energy of the middle 80% of its filled states, over all its element's atoms, and its marks are the means around their 10% and 90% points. Its count includes its share of the bonds, so a formally empty shell has one too.", "What a shell has below the lowest energy that is counted, as in the 2s bands of N, O and F, is left out, so its count can be short.", "Energies are from the valence-band top, and states are counted down to −12 eV. A shell may have gaps between its marks, so its centre is a mean and needn't be a level. Weight in a distant band can pull a mark far out, and the centre too.", "The U lowers the filled states of the shell that it acts on and raises the empty ones, so these figures depend on its size.", "The shares of the highest filled and the lowest empty state are means over any states that are degenerate with them. Those within 0.3 eV can differ, since a flatter band nearby can outweigh that state.", "The empty d shell of Sr is projected on for the shares, and not for the counts.", "The d shell of Sr is wide enough to take in part of the neighbours' states, so its weight in the filled states can be too high.", "The remaining notes are on the crystal's structure and ground state.", "In our tests on five chlorides and bromides, the gap in r²SCAN with a U was up to 1.5 eV too narrow. We have tested no fluoride, whose gap may be several eV too narrow.", "r²SCAN+U can choose the wrong magnetic order, or give one to a crystal that really has none."], "caution": "Some of these results are doubtful; see the notes after them.", "structure": {"cell": {"a": 10.502, "b": 4.144, "c": 7.421, "beta": 120.88}, "sites": [["Sr", "2a", 0, 0, 0], ["Fe", "4i", 0.1758, 0, 0.5911], ["F", "4i", 0.0166, 0, 0.6858], ["F", "4i", 0.2759, 0, 0.3984], ["F", "4i", 0.3495, 0, 0.8787]], "relaxed_in": "r²SCAN+U (U = 2.5 eV on Fe)", "starting_structure": "a calculated one from the Alexandria database"}, "values": {"filled_shells": {"Fe 3d": {"electrons_per_atom": 6.1, "centre_eV": -3.31, "lower_mark_eV": -6.6, "upper_mark_eV": -0.4}, "F 2p": {"electrons_per_atom": 5.8, "centre_eV": -5.17, "lower_mark_eV": -6.7, "upper_mark_eV": -3.6}}, "shares_within_0.3_eV_of_the_valence_band_top_percent": {"Fe 3d": 93, "F 2p": 6}, "shares_within_0.3_eV_of_the_conduction_band_bottom_percent": {"Fe 3d": 12, "F 2p": 3, "Sr 4d": 1, "the rest": 84}, "shares_of_the_highest_filled_state_percent": {"Fe 3d": 95, "F 2p": 5}, "shares_of_the_lowest_empty_state_percent": {"Fe 3d": 8, "F 2p": 1, "Sr 4d": 1, "the rest": 90}}, "ground_state": {"method": "r²SCAN+U", "program": "our DFT code", "energy_above_hull_meV_per_atom": 49, "magnetic_order": "antiferromagnetic"}, "notes_on_the_results": {"notes": ["The rest of the states lies in shells that aren't named, such as most elements' outer s, or in no orbital, as between the atoms. At the conduction-band bottom it is so large that the named shells are a poor description. Most metals' empty p shells aren't projected on, so their neighbours' counts and shares take in part of that weight.", "The remaining notes are on the crystal's structure and ground state.", "The electrons with a U may settle in several states, and this is the lowest that a search found in this cell."]}, "run_times": {"this_property": ["Our DFT code, r²SCAN+U single point with density of states, 2 runs (18 atoms, 80 k-points, 792-point k-mesh for the density of states, spin-polarised): 2.0 to 3.1 min each on 16 vCPUs (AMD EPYC).", "Of these, the runs added for the analysis of the shells (methods run: r²SCAN+U) used 32 vCPU-minutes.", "Of these, the runs added for the analysis of the band edges (methods run: r²SCAN+U) used 50 vCPU-minutes.", "A calculation may also rest on runs that weren't added for it."]}}